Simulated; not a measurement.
{"series": "Hf(CH3O)(MeCp)2(CH3)* → Hf(MeCp)2(CH3)* + CH3O* (MeCp is methylcyclopentadienyl, C6H7), on the clean faces of conductors", "what_changes": "the face", "about": "These values are gathered from the members' own records, and the series may have further members that aren't given here. A pair of members is compared in the methods that have both. The methods disagree on it if two put it in opposite orders, each by more than any stated margin, and it's otherwise too close to tell if one is within that margin. Signs are counted likewise. A percentage is null where the mean size is within the margin. Agreement between methods doesn't show that they're right.", "quantities": [{"quantity": "the reaction's energy, in eV", "methods_and_checks": ["Plane-wave PAW DFT. rev-vdW-DF2 made the structures and vibrations, from starts that learned potentials proposed, and r²SCAN+rVV10, optB88-vdW and RPBE are single points on those structures. optB88-vdW is close kin to rev-vdW-DF2, so their agreement shows little, and RPBE has no dispersion, so it binds large fragments too weakly. A star marks what is adsorbed. Each fragment is alone in its cell on a clean face, where a film that grows is crowded and rough. Energies are electronic, with no zero-point energy unless they say so. Against 9 binding energies of H, O and small molecules on Ru, Rh and Ir, derived from measurements, the mean absolute error was 0.33 eV (29% of the mean size) in rev-vdW-DF2, 0.49 (43%) in r²SCAN+rVV10, 0.33 (29%) in optB88-vdW and 0.29 (25%) in RPBE. In rev-vdW-DF2, all of them were too strong. RPBE's error is mostly that of NH₃ and two alkanes, which it binds too weakly or not at all. In rev-vdW-DF2, 7 differences between them of over 0.2 eV (0.61 on average) were 25% off, and 100% had the right sign. So rev-vdW-DF2 missed our pass mark (0.2 eV and 25%, with differences under 50% off and 85% right in sign). Trends between faces are barely tested. No measured case had a halogen, a precursor or a large ligand, or was on Mo or a compound. In all 26 whole reactions that were checked against tabulated enthalpies (of metal halides, carbonyls and RuO₄), all four methods put the way from the gaseous precursor to the film too far uphill, by a mean 1.6 to 1.9 eV a molecule (47% to 57% of the mean size). Their spread doesn't show this error, and how it's shared among the steps is unknown."], "members": [{"member": "HfN(100)", "r²SCAN+rVV10": 0.18, "optB88-vdW": 0.26, "RPBE": 0.13}, {"member": "HfSi(210)", "rev-vdW-DF2": -0.1, "r²SCAN+rVV10": 0.01, "optB88-vdW": 0.05, "RPBE": 0.04}]}, {"quantity": "the barrier, as the rise from the reactants to the highest of them, the top and the products, in eV", "methods_and_checks": ["Plane-wave PAW DFT. rev-vdW-DF2 made the structures and vibrations, from starts that learned potentials proposed, and r²SCAN+rVV10, optB88-vdW and RPBE are single points on those structures. optB88-vdW is close kin to rev-vdW-DF2, so their agreement shows little, and RPBE has no dispersion, so it binds large fragments too weakly. A star marks what is adsorbed. Each fragment is alone in its cell on a clean face, where a film that grows is crowded and rough. Energies are electronic, with no zero-point energy unless they say so. Against 15 barriers of small molecules on Ru, Rh, Ir and NiAl, derived from measurements (three are those of functionals that match molecular beams, one of them RPBE), the mean absolute error was 0.41 eV (46% of the mean size) in rev-vdW-DF2, 0.50 (55%) in r²SCAN+rVV10, 0.35 (39%) in optB88-vdW and 0.16 (18%) in RPBE. On average rev-vdW-DF2 put the 7 from the gas 0.56 eV (77%) too low, the 5 splittings on the surface 0.29 eV (31%) too low and the 3 recombinations 0.28 eV (22%) too high. In rev-vdW-DF2, 29 differences between them of over 0.2 eV (0.87 on average) were 58% off, and 86% had the right sign. So rev-vdW-DF2 missed our pass mark (0.2 eV and 25%, with differences under 50% off and 85% right in sign). RPBE met it. Trends between faces are barely tested. No measured case had a halogen, a precursor or a large ligand, or was on Mo or a silicide. In all 26 whole reactions that were checked against tabulated enthalpies (of metal halides, carbonyls and RuO₄), all four methods put the way from the gaseous precursor to the film too far uphill, by a mean 1.6 to 1.9 eV a molecule (47% to 57% of the mean size). Their spread doesn't show this error, and how it's shared among the steps is unknown."], "members": [{"member": "HfN(100)", "rev-vdW-DF2": 0.96, "r²SCAN+rVV10": 1.01, "optB88-vdW": 1.0, "RPBE": 1.1}, {"member": "HfSi(210)", "rev-vdW-DF2": 0.37, "r²SCAN+rVV10": 0.38, "optB88-vdW": 0.38, "RPBE": 0.44}], "agreement": {"margin": 0.05, "all methods but RPBE": {"on_each_member's_sign": {"agree": 2, "disagree": 0}, "on_each_pair's_order": {"agree": 1, "disagree": 0}}, "all methods": {"on_each_member's_sign": {"agree": 2, "disagree": 0}, "on_each_pair's_order": {"agree": 1, "disagree": 0}}, "r²SCAN+rVV10 against rev-vdW-DF2": {"on_each_member's_sign": {"agree": 2, "disagree": 0}, "on_each_pair's_order": {"agree": 1, "disagree": 0}, "mean_difference": 0.03, "mean_absolute_difference_as_percent_of_the_mean_size": 4.5, "mean_absolute_difference_in_changes_between_members_as_percent_of_their_mean_size": 6.8}, "optB88-vdW against rev-vdW-DF2": {"on_each_member's_sign": {"agree": 2, "disagree": 0}, "on_each_pair's_order": {"agree": 1, "disagree": 0}, "mean_difference": 0.025, "mean_absolute_difference_as_percent_of_the_mean_size": 3.8, "mean_absolute_difference_in_changes_between_members_as_percent_of_their_mean_size": 5.1}, "RPBE against rev-vdW-DF2": {"on_each_member's_sign": {"agree": 2, "disagree": 0}, "on_each_pair's_order": {"agree": 1, "disagree": 0}, "mean_difference": 0.105, "mean_absolute_difference_as_percent_of_the_mean_size": 15.8, "mean_absolute_difference_in_changes_between_members_as_percent_of_their_mean_size": 11.9}}}]}